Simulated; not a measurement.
{"formula": "Ta4AuC2P", "space_group": "P-6m2", "property": "plasma frequency and Fermi velocity", "method": {"name": "r²SCAN", "program": "The DFT code and BoltzTraP2 26.3.1", "known_error": "In our tests on 28 metals, its plasma frequencies missed the measured ones by 13% in the median and were mostly too high, most of all in the magnets Fe and FeSn, at 1.7 and 2.6 times the measured."}, "notes": ["BoltzTraP2 interpolated the bands from 176 irreducible k-points. The sums over the Fermi surface are at 300 K, without spin–orbit coupling. The plasma frequency is Drude's, unscreened. All electrons are taken to have one mean free path λ, which isn't calculated. Correlations that make electrons heavier are left out."], "values": {"plasma_frequency_eV": 4.11, "rms_fermi_velocity_1e5_m_per_s": 5.05, "resistivity_times_mean_free_path_1e-16_ohm_m2": 15.7, "lowest_plasma_frequency_eV": 3.31, "highest_plasma_frequency_eV": 4.46, "resistivity_times_mean_free_path_along_best_axis_1e-16_ohm_m2": 13.5, "resistivity_times_mean_free_path_along_worst_axis_1e-16_ohm_m2": 23.2}, "structure": {"cell": {"a": 3.235, "c": 12.474}, "sites": [["Ta", "2g", 0, 0, 0.362], ["Ta", "2h", "1/3", "2/3", 0.1757], ["Au", "1a", 0, 0, 0], ["C", "2i", "2/3", "1/3", 0.2641], ["P", "1d", "1/3", "2/3", 0.5]], "relaxed_in": "r²SCAN", "starting_structure": "a calculated one from the Open Quantum Materials Database"}, "ground_state": {"method": "r²SCAN", "program": "dft", "energy_above_hull_meV_per_atom": 36, "magnetic_order": "none"}, "notes_on_the_results": {"notes": ["The plasma frequency is 4.46 eV in the ab plane and 3.31 along c, with a root mean square of 4.11. On their own k-mesh, these sums have 0.36 states per eV and atom at the Fermi level.", "The resistivity times λ is 13.5 × 10⁻¹⁶ Ω m² in the ab plane and 23.2 along c, with a harmonic mean of 15.7."]}, "run_times": {"this_property": ["r²SCAN single point with band energies, 2 runs (8 atoms, 576 k-points): 18 s (bands at 72 k-points) and 34 s (bands at 176 k-points) on 4 vCPUs (AMD EPYC).", "r²SCAN single point with band energies (8 atoms, 576 k-points, bands at 320 k-points): 15 s on 16 vCPUs (AMD EPYC).", "BoltzTraP2, band interpolation and Boltzmann transport, 2 runs (8 atoms, 5 bands): 5 s (72 irreducible k-points) and 5 s (176 irreducible k-points) on 4 vCPUs (AMD EPYC).", "Together these used 8.1 vCPU-minutes."]}}